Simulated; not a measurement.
{"formula": "AgAsF6", "space_group": "R-3", "property": "band gap", "method": {"name": "HSE06, without phonons or spin–orbit coupling, but for the values that name the coupling", "program": "dft", "known_error": "In our tests on ten ionic halides to which it gave 4 to 6 eV, HSE06 was 1.1 to 2.6 eV narrower than the measured band gap."}, "values": {"band_gap_eV": 4.49, "gap_type": "direct", "valence_top_at": "Γ", "conduction_bottom_at": "Γ", "least_direct_gap_eV": 4.49, "band_gap_with_spin_orbit_eV": 4.39}, "structure": {"cell": {"a": 5.17, "c": 14.512}, "sites": [["Ag", "3a", 0, 0, 0], ["As", "3b", 0, 0, 0.5], ["F", "18f", 0.0377, 0.292, 0.4306]], "relaxed_in": "r²SCAN", "starting_structure": "a calculated one from the Alexandria database"}, "ground_state": {"method": "r²SCAN", "program": "dft", "energy_above_hull_meV_per_atom": 0, "band_gap_eV": 2.9, "magnetic_order": "none"}, "notes_on_the_results": {"notes": ["The gap with spin–orbit coupling is HSE06's, less the 0.10 eV that the coupling takes from the gap in r²SCAN on this structure."]}, "run_times": {"this_property": ["HSE06 single point with band energies (8 atoms, 98 k-points, bands at 4 k-points): 13 s on 16 vCPUs (AMD EPYC).", "r²SCAN+SOC single point with band energies (8 atoms, 98 k-points, with a search for the band edges over many further k-points): 7 s on 16 vCPUs (AMD EPYC).", "Together these used 5.3 vCPU-minutes.", "Of these, the runs added for a study of the band edges with spin–orbit coupling (methods run: r²SCAN+SOC) used 1.9 vCPU-minutes.", "A calculation may also rest on runs that weren't added for it."]}}